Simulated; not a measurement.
{"formula": "Cs2HgOH", "space_group": "P2_1/m", "property": "electric field gradients and quadrupole couplings", "method": {"name": "r²SCAN+rVV10", "program": "dft", "known_error": "These runs use's own PAW data, which differ from the ground state's."}, "notes": ["The gradients are for atoms at rest. Vzz is the tensor's principal value of largest size. A coupling is the size of eQVzz/h, for the isotope's tabulated quadrupole moment Q (Stone, IAEA, INDC(NDS)-0833, 2021). A site's number counts its element's sites in the structure's order.", "Spin–orbit coupling is left out, which can move the gradients at and beside Hg. In our tests it moved some heavy elements' by next to nothing, and Bi's in Bi₂Se₃ by over half.", "We haven't compared a gradient at Hg with measurement, so the known error doesn't cover it.", "Our tests had no ²H. Where water or a CH₃, NH₃ or NH₄ group turns, a measured coupling is an average, and can be far smaller."], "caution": "Some of these results are doubtful; see the notes after them.", "values": {"sites": {"Cs1": {"Vzz_1e21_V_per_m2": -8.68, "asymmetry": 0.99, "isotope": "133Cs", "quadrupole_coupling_size_MHz": 0.72, "highest_NQR_line_MHz": 0.138}, "Cs2": {"Vzz_1e21_V_per_m2": -5.69, "asymmetry": 0.95, "isotope": "133Cs", "quadrupole_coupling_size_MHz": 0.472, "highest_NQR_line_MHz": 0.091}, "Hg": {"Vzz_1e21_V_per_m2": -19.1, "asymmetry": 0.34, "Vzz_axis": "along b", "isotope": "201Hg", "quadrupole_coupling_size_MHz": 179, "highest_NQR_line_MHz": 91.3}, "O": {"Vzz_1e21_V_per_m2": 13.7, "asymmetry": 0.02, "isotope": "17O", "quadrupole_coupling_size_MHz": 8.48, "highest_NQR_line_MHz": 2.54}, "H": {"Vzz_1e21_V_per_m2": 4.16, "asymmetry": 0.01, "isotope": "2H", "quadrupole_coupling_size_MHz": 0.287, "highest_NQR_line_MHz": 0.216}}}, "structure": {"cell": {"a": 7.643, "b": 4.191, "c": 10.645, "beta": 109.69}, "sites": [["Cs", "2e", 0.1815, 0.25, 0.3641], ["Cs", "2e", 0.2152, 0.25, 0.9706], ["Hg", "2e", 0.6508, 0.25, 0.3048], ["O", "2e", 0.8275, 0.25, 0.8407], ["H", "2e", 0.6932, 0.25, 0.7992]], "relaxed_in": "r²SCAN+rVV10", "starting_structure": "a calculated one from the Alexandria database"}, "ground_state": {"method": "r²SCAN+rVV10", "program": "dft", "energy_above_hull_meV_per_atom": 84, "magnetic_order": "none"}, "notes_on_the_results": {"notes": ["At Cs1, Cs2, O and H, a coarser mesh of k-points may change the gradient by up to a quarter, or by 0.04 × 10²¹ V/m² where it is small.", "Where the asymmetry is near 1, Vzz's sign and axis say little."]}, "run_times": {"this_property": ["r²SCAN+rVV10 single point with electric field gradients (10 atoms, 1,232 k-points): 56 s on 16 vCPUs (Intel Xeon).", "r²SCAN+rVV10 single point with electric field gradients on a coarser k-mesh as a check (10 atoms, 630 k-points): 2.0 min on 4 vCPUs (Intel Xeon).", "Together these used 23 vCPU-minutes."]}}